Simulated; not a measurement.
{"formula": "Zn3MoN4", "space_group": "Pmn2_1", "property": "Bader charges", "method": {"name": "r²SCAN, with Bader's analysis of the density", "program": "our DFT code", "known_error": "In our tests on over 100 crystals, our DFT code's and VASP's mean charges of an element differed by 0.01 e in the median, and by about 0.3 e at most, in perchlorates, where our DFT code's match a calculation with all the electrons."}, "notes": ["A Bader charge is not an oxidation state: in a salt it's usually smaller, and in an alloy it also counts how the atoms share the space.", "Our own script averages the atoms' charges, and gives any maximum of the density on a bond between two like atoms of a non-metal or metalloid to those atoms.", "The remaining notes are on the crystal's structure and ground state.", "The gap in r²SCAN is typically 20 to 30% too narrow, by our tests."], "structure": {"cell": {"a": 6.499, "b": 5.622, "c": 5.297}, "sites": [["Zn", "2a", 0, 0.1669, 0], ["Zn", "4b", 0.2486, 0.3323, 0.4989], ["Mo", "2a", 0, 0.8299, 0.5001], ["N", "2a", 0, 0.1429, 0.6163], ["N", "2a", 0, 0.8289, 0.1505], ["N", "4b", 0.2368, 0.6735, 0.6158]], "relaxed_in": "r²SCAN", "starting_structure": "a calculated one from the Materials Project"}, "values": {"mean_charges_e": {"Zn": 1.16, "Mo": 2.26, "N": -1.43}, "mean_basin_volumes_Å3": {"Zn": 10.6, "Mo": 11.2, "N": 13.4}}, "ground_state": {"method": "r²SCAN", "program": "our DFT code", "energy_above_hull_meV_per_atom": 0, "magnetic_order": "none"}, "run_times": {"this_property": ["Our DFT code, r²SCAN single point with Bader charges (16 atoms, 200 k-points): 32 s on 4 vCPUs (AMD EPYC)."]}}